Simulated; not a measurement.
{"formula": "Hf3TaNi12", "space_group": "P4/mmm", "property": "optical response and colour of a metal", "method": {"name": "r²SCAN", "program": "dft", "known_error": "In our tests on 21 metals, its reflectance near 633 nm missed the measured one by 4 percentage points in the median, but by 19 to 28 in copper, TiN and AuAl₂, and in an earlier test by 38 in VN."}, "notes": ["The spectrum is that of independent particles, without local fields or spin–orbit coupling. The free electrons' damping isn't calculated, but taken as 0.1 eV. The transitions between bands are smeared by 0.1 eV, and their lifetimes, which would smooth peaks and dips, are left out.", "A reflectance is a flat surface's at normal incidence, and the colour is that of its mirror reflection in daylight. They and ε are means over polarisations. The film is free-standing and has that mean ε, and the sunlight is AM1.5G. The sphere is far smaller than the wavelength, and a value for a range is a mean over photon energy.", "The lowest plasmon is taken as the first energy at which ε₁ rises through zero with an ε₂ under 2, or under 5 if that zero is sharp. The strongest peak of energy loss can lie far higher. Over 8 eV ε₁ often grazes zero, so the plasmon can be many eV wide, and another zero could have counted. Its energy hasn't been tested against measurement."], "structure": {"cell": {"a": 3.688, "c": 14.712}, "sites": [["Hf", "1a", 0, 0, 0], ["Hf", "2g", 0, 0, 0.2513], ["Ta", "1b", 0, 0, 0.5], ["Ni", "1c", 0.5, 0.5, 0], ["Ni", "1d", 0.5, 0.5, 0.5], ["Ni", "2h", 0.5, 0.5, 0.2531], ["Ni", "4i", 0, 0.5, 0.1262], ["Ni", "4i", 0, 0.5, 0.3795]], "relaxed_in": "r²SCAN", "starting_structure": "a calculated one from the Alexandria database"}, "values": {"unscreened_plasma_energy_of_free_electrons_eV": 2.11, "least_unscreened_plasma_energy_over_polarisations_eV": 1.6, "polarisation_of_plasmon_and_onset": "across c", "lowest_plasmon_eV": 16.02, "interband_onset_eV": null, "reflectance_percent": {"450 nm": 60, "550 nm": 64, "633 nm": 60, "650 nm": 59}, "permittivity_at_633_nm": {"ε1": 20, "ε2": 40}, "interband_ε2": {"0.5 eV": 13, "0.75 eV": 12, "1 eV": 14, "1.25 eV": 18, "1.5 eV": 35, "2 eV": 41, "3 eV": 27, "5 eV": 8.3}, "colour_CIELAB": {"L*": 83, "a*": -2, "b*": 2, "C*": 3}, "sunlight_absorbed_by_an_opaque_piece_percent": 42, "daylight_through_a_10_nm_film_percent": 10, "width_of_hyperbolic_range_eV": 0.0, "absorption_of_a_small_sphere_in_water_um2_per_um3": {"400 to 700 nm": 7.6, "700 to 1350 nm": 1.7}, "mean_interband_ε2_from_800_to_2500_nm": 18}, "ground_state": {"method": "r²SCAN", "program": "dft", "energy_above_hull_meV_per_atom": 72, "magnetic_order": "none"}, "notes_on_the_results": {"notes": ["The free electrons' plasma energy is 2.11 eV (2.3 across c and 1.6 along c). The plasmon is given for light polarised across c, where the crystal conducts best. That polarisation's ε₁ first rises through zero at 0.45 eV, but with an ε₂ of 21 that is too damped to count as a plasmon. The lowest zero that is sharp, or has little loss, is the plasmon at 16.02 eV.", "Up to 8 eV, the mean ε₂ of the transitions between bands has a local peak of 44 at 2.2 eV. For light polarised across c, the ε₂ of the transitions between bands is already over 1 at 0.3 eV, the lowest energy that is looked at, so no onset is given. A clear window, in which it stays under 1 just above the plasmon, is looked for only where the plasmon lies under 5 eV.", "The absorption of a small sphere of it in water has no strong, clear peak between 0.5 and 5 eV, but rises to 62 μm² per μm³ by 5 eV. The sphere's plasmon needs ε₁ near −3.5 and a small ε₂.", "From 2.29 eV to 2.50 eV, ε₁ is negative for one polarisation and positive for another, and that is the widest of several such stretches. But to count as hyperbolic it has to be larger in size than ε₂ in both, and no such range is 0.05 eV wide. Within that stretch it comes nearest at 2.33 eV, where ε is −2.5 + 39i across c and 2.2 + 36i along c."]}, "run_times": {"this_property": ["r²SCAN single point with independent-particle optics (16 atoms, 288 k-points, 301 bands, k·p interpolation between the k-points): 10 min on 4 vCPUs (Intel Xeon)."]}}